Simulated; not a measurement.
{"material": "amorphous B₄₂N₃₆Si₂₂ at 2.821 g/cm³", "nominal_atomic_percent": {"B": 42.0, "N": 36.0, "Si": 22.0}, "how_its_cells_were_made": "Learned potentials (NEPs) cooled 6 melts of about 100 atoms (starting temperature 3700 to 3900 K) at 8.1 to 34 K/ps, at the stated density. Of several coolings of each, the amorphous one of lowest energy was annealed by the learned potential PET-MAD. The amorphous ones were 2 from NEP89 and 1 from the NEP fitted to PBEsol. VASP, in r²SCAN+rVV10 without spin, then relaxed each glass's atoms at 0 K. Springs hindered gas molecules from forming while it was hot. The density is an input. So fast a quench leaves far more dangling bonds than a real film has, and the composition may really crystallise or unmix.", "cells": 3, "density": {"method": "It's an input.", "g_per_cm3": 2.82}, "pressure": {"method": "The static pressure at that density, in r²SCAN+rVV10 by our DFT code.", "known_error": "It was within 1.5 GPa of VASP's in 19 films. It depends on the quench, and isn't a prediction of a deposited film's stress.", "gpa": 5.4}, "thermal_conductivity": {"method": "Calculated by the harmonic theory of Allen and Feldman, in r²SCAN+rVV10 without spin, by our plane-wave PAW DFT code. That relaxed each cell's atoms again at its volume, to 0.003 eV/Å, and found its force constants by perturbation theory, at 500 eV and the k-point (¼, ¼, ¼). They were interpolated to 4×4×4 wavevectors, with the long-ranged forces of the Born charges. Those forces are left out in cells 1 and 2, where the filled and empty levels at that k-point, which may be a defect's, lie within 0.5 eV, and the levels there are smeared by 0.05 eV. A mode's diffusivity sums its couplings to the others by the heat flux, and we gave that sum's delta function a Gaussian's standard deviation of 2 meV, which is four spacings of the lower half of the modes. The modes have Bose–Einstein statistics, and the structure is frozen at every temperature. Anharmonicity, the long free paths of sound waves, any electrons' heat and a film's interfaces are left out.", "known_error": "It failed its check, and can read far too low. For 17 films of silicon nitride, silicon and carbon at room temperature, it gave a median 0.7 of the measured value, and 0.4 to 1.0 for eight in ten. It told them apart no better than one constant does. Hydrogenated silicon came out at a third of the measured value, and a bulk diamond-like carbon at under a tenth. Three carbon films read 0.8 to 1.5 at room temperature, and 0.4 to 0.9 at 100 K.", "numerical_tests": "In tests on ten networks' cells, more k-points moved the value at 300 K by 1% or less, and the Born charges' forces by up to 3%. Twice the atoms raised silicon's by 11%. VASP's force constants, with our own sum, agreed within about 1% in one cell.", "cautions": ["Some of these results are doubtful; see the notes after them."], "at_300_k_w_per_m_k": 1.28, "its_standard_error_over_the_cells": 0.04, "by_cell_at_300_k_w_per_m_k": {"1": 1.31, "2": 1.21, "3": 1.31}, "thermal_diffusivity_at_300_k_mm2_per_s": 0.556, "by_temperature_w_per_m_k": {"100 K": 0.435, "150 K": 0.719, "200 K": 0.953, "250 K": 1.14, "300 K": 1.28, "400 K": 1.47, "500 K": 1.59, "600 K": 1.66}, "notes_on_the_results": {"cautions": ["In every cell, halving or doubling the Gaussian changes the value at 100 K by 13 to 20%."]}}, "minimum_thermal_conductivity": {"method": "Cahill and Pohl's formula, for comparison, with the speeds of sound from Voigt's averages of VASP's r²SCAN+rVV10 elastic constants. For those a learned potential proposed how the ions follow a strain.", "known_error": "For 17 films, the value at 300 K was a median 0.75 of the measured one, and 0.55 to 1.5 for eight in ten. It told them apart no better than one constant does.", "longitudinal_and_transverse_speeds_km_per_s": [10.6, 6.19], "at_300_k_w_per_m_k": 1.7, "at_high_temperature_w_per_m_k": 2.9}, "thermodynamics": {"method": "Our harmonic sums over the same r²SCAN+rVV10 modes of our DFT code, at constant volume.", "known_error": "They weren't checked against measurements. They leave out anharmonicity, expansion, the glass transition and the configurational entropy.", "heat_capacity_j_per_g_k": {"100 K": 0.181, "150 K": 0.356, "200 K": 0.527, "250 K": 0.681, "300 K": 0.814, "400 K": 1.02, "500 K": 1.16, "600 K": 1.26}, "vibrational_entropy_at_300_k_j_per_k_and_mole_of_atoms": 9.19, "zero_point_energy_mev_per_atom": 121.0}, "vibrations": {"method": "Our sums over the same harmonic r²SCAN+rVV10 modes and Allen–Feldman diffusivities of our DFT code, with the cells pooled. A participation ratio is 1 where all atoms share a mode's energy equally.", "known_error": "They weren't checked against measurements. In four cells of various glasses, VASP's wavenumbers agreed within about 5 cm⁻¹ (root mean square). So small a cell describes the lowest band poorly, and overstates a localised mode's participation ratio.", "columns": ["per cent of the modes", "their mean diffusivity in mm²/s", "per cent of the conductivity at 300 K", "their mean participation ratio at Γ", "per cent of the infrared intensity at Γ, by the Born charges of cell 3"], "by_wavenumber_per_cm": {"0 to 100": [0.8, 2.736, 7.2, 0.06, 0.0], "100 to 200": [6.0, 0.896, 18.1, 0.29, 1.1], "200 to 300": [10.1, 0.676, 21.1, 0.35, 1.9], "300 to 400": [11.1, 0.572, 17.6, 0.4, 3.2], "400 to 500": [11.1, 0.507, 13.6, 0.43, 4.1], "500 to 600": [10.9, 0.446, 9.8, 0.42, 5.3], "600 to 700": [9.8, 0.363, 5.9, 0.38, 6.2], "700 to 800": [7.8, 0.304, 3.1, 0.31, 5.8], "800 to 900": [7.0, 0.231, 1.7, 0.24, 12.8], "900 to 1000": [6.6, 0.189, 1.0, 0.22, 14.1], "1000 to 1100": [5.7, 0.156, 0.5, 0.19, 12.4], "1100 to 1200": [5.0, 0.11, 0.2, 0.16, 11.7], "1200 to 1300": [4.2, 0.111, 0.2, 0.14, 16.2], "1300 to 1400": [2.6, 0.06, 0.0, 0.09, 2.0], "1400 to 1500": [1.2, 0.042, 0.0, 0.07, 0.3], "1500 to 1600": [0.2, 0.01, 0.0, 0.02, 2.8]}}, "notes_on_the_results": {"remarks": ["3 of the 6 melts ended with crystallites or stacked layers, and are left out."]}, "run_times": ["r²SCAN+rVV10 relaxation, perturbation theory and Allen–Feldman sums in our DFT code, 2 runs (100 atoms): 260 to 370 s each on 16 vCPUs (AMD EPYC).", "r²SCAN+rVV10 relaxation, perturbation theory with a field and Allen–Feldman sums in our DFT code (100 atoms): 546 s on 16 vCPUs (AMD EPYC)."]}